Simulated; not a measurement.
{"formula": "Ba2CaBi2", "space_group": "Cmc2_1", "property": "piezoelectric response", "method": {"name": "r²SCAN+rVV10, from the Berry phases and stresses of strained cells, the Born charges and the vibrations at Γ, at 0 K, with the response to a field in r²SCAN", "program": "dft", "known_error": "In our tests of r²SCAN on three crystals like wurtzite, d₃₃ was 2 to 20% from the measured one, and a soft crystal's coefficients, or those whose electrons' and atoms' parts largely cancel, can be much further off."}, "notes": ["The coefficients are the independent ones of one domain, in Voigt's notation, with x along a and y in the plane of a and b. e is for a held strain, and d for a free crystal. Both change sign in the inverted crystal.", "The values leave out spin–orbit coupling.", "The remaining notes are on the crystal's structure and ground state.", "Without spin–orbit coupling, the gap in r²SCAN+rVV10 of a compound of Pb, Bi or Po can be far wider than the real one, as it is in PbTe and Bi₂Te₃.", "With spin–orbit coupling a gap in r²SCAN+rVV10 is usually too narrow, so it needn't be nearer the real one than the gap without."], "structure": {"cell": {"a": 5.169, "b": 19.292, "c": 8.694}, "sites": [["Ba", "4a", 0, 0.0361, 0], ["Ba", "4a", 0, 0.2018, 0.3338], ["Ca", "4a", 0, 0.404, 0.1521], ["Bi", "4a", 0, 0.1762, 0.7428], ["Bi", "4a", 0, 0.438, 0.7903]], "relaxed_in": "r²SCAN+rVV10", "starting_structure": "a calculated one from the Alexandria database"}, "values": {"largest_longitudinal_e_C_per_m2": 0.22, "largest_longitudinal_d_pC_per_N": 16.4, "largest_shear_d_pC_per_N": 25.1, "size_of_hydrostatic_d_pC_per_N": 4.7, "largest_longitudinal_g_mV_m_per_N": 116, "largest_thickness_coupling_k2_percent": 1.3, "largest_shear_thickness_coupling_k2_percent": 3.8, "largest_clamped_film_e31f_C_per_m2": 0.39, "largest_harvesting_figure_GPa": 1.1, "e_C_per_m2": {"e15": 0.06, "e24": -0.11, "e31": 0.16, "e32": -0.23, "e33": 0.22}, "d_pC_per_N": {"d15": 3.3, "d24": -9.3, "d31": 1.9, "d32": -13.6, "d33": 16.4}, "elastic_constants_GPa": {"C11": 52.9, "C12": 21.0, "C13": 21.0, "C22": 43.0, "C23": 18.9, "C33": 26.7, "C44": 12.1, "C55": 19.8, "C66": 21.2}}, "ground_state": {"method": "r²SCAN+rVV10", "program": "dft", "energy_above_hull_meV_per_atom": 1, "magnetic_order": "none"}, "notes_on_the_results": {"notes": ["The longitudinal e is largest in size along c, at +0.22 C/m². Of that, −0.01 comes from the electrons with the atoms held, and +0.23 from the atoms' shifts, to which the vibration at 56 cm⁻¹ (82% Ba and 16% Bi, by kinetic energy) gives +0.25.", "A plate's most nearly longitudinal thickness vibration has a coupling k² of up to 1.3%, with the plate's normal along c. Along it, the static permittivity with the cell held is 15.1, and the stiffness against stretching is 27 GPa. A shear thickness vibration's k² is up to 3.8%, with the normal along (x, y, z) = (0.00, 0.51, 0.86). Its motion is along (x, y, z) = (0.00, 0.74, −0.67), with an e of 0.20 C/m² in size and a stiffness at zero field of 7.8 GPa. The static permittivity along that normal is 14.9.", "In a film that its substrate holds in the plane, the transverse coefficient e₃₁,f, which is the charge on its faces for a stretch in the plane, is up to 0.39 C/m² in size, with the film's normal along c. With that normal, e₃₁,f is −0.39 C/m² for a stretch along (x, y, z) = (0.00, 1.00, 0.00), against −0.01 for one across that. Of the −0.39, +0.07 comes from the electrons with the atoms held, and −0.46 from the atoms' shifts, to which the vibration at 56 cm⁻¹ (82% Ba and 16% Bi, by kinetic energy) gives −0.27. The harvesting figure e₃₁,f²/ε is up to 1.1 GPa, with the normal along c, where the film's relative permittivity is 15.4.", "In size, the largest longitudinal d is 16.4 pC/N, along c. The largest voltage coefficient g of a plate with electrodes on its faces, which is d over the free crystal's permittivity, both along its normal, is 116 mV m/N, along c. The largest shear coefficient of any cut is 25.1 pC/N in size, with the field along (x, y, z) = (0.00, 0.54, 0.84), and the shear in a plane that contains the field. The hydrostatic coefficient, which is the polarisation that an equal pressure on all sides gives, is 4.7 pC/N in size. For a field along the polar axis, in whichever sense gives the larger result, the least of the three principal strain coefficients is −13.6 pC/N."]}, "run_times": {"this_property": ["r²SCAN+rVV10 finite-difference Γ-point phonons with their ground state (10 atoms, 48 k-points): 84 s on 16 vCPUs (AMD EPYC).", "r²SCAN DFPT permittivity and Born charges with their ground state (10 atoms, 48 k-points, 324-point k-mesh for the density and further k-points of its own for the field's response): 1.9 min on 16 vCPUs (AMD EPYC).", "r²SCAN+rVV10 single point with Berry-phase polarisation, 7 runs (10 atoms, 196 k-points): 19 to 31 s each on 16 vCPUs (AMD EPYC), summing to 2.7 min.", "Together these used 95 vCPU-minutes."]}}